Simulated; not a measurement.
{"formula": "BaGa2O(BO3)2", "space_group": "R32", "property": "relaxed structure and formation energy", "method": {"name": "r²SCAN", "program": "dft", "known_error": "On oxides and halides in our tests, it missed measured formation enthalpies by 0.07 eV per atom and volumes by 1% on average. Its competing phases and elements may have used any of our builds. Put on one zero, their energies agreed within 0.13 meV per atom in nine of ten, but about one magnetic run in fifty ended in another state."}, "notes": ["A learned potential took the relaxation's first steps, and DFT finished it. No distortion of lower symmetry was looked for, except any that an order of spins or orbitals brings, so the crystal may be unstable against one.", "The hull is built from a list of measured and predicted phases of these elements, in the same method. Most of those were relaxed by a learned potential and then loosely by DFT, which in a few left the potential's cell as it was.", "A label such as O1 counts that element's sites, in the structure's order.", "The formation energy is relative to bcc Ba, α-Ga, α-rhombohedral B and O₂ molecules.", "The gap in r²SCAN is typically 20 to 30% too narrow, by our tests."], "structure": {"cell": {"a": 5.034, "c": 25.68}, "sites": [["Ba", "3a", 0, 0, 0], ["Ga", "6c", 0, 0, 0.4321], ["B", "6c", 0, 0, 0.263], ["O", "3b", 0, 0, 0.5], ["O", "18f", 0.0357, 0.4297, 0.9327]], "relaxed_in": "r²SCAN", "before_relaxation": {"source": "a calculated one from the Alexandria database", "space_group": "R32", "cell": {"a": 5.077, "c": 26.02}, "sites": [["Ba", "3a", 0, 0, 0], ["Ga", "6c", 0, 0, 0.4325], ["B", "6c", 0, 0, 0.2624], ["O", "3b", 0, 0, 0.5], ["O", "18f", 0.037, 0.4275, 0.9322]]}}, "values": {"formation_energy_eV_per_atom": -2.515, "energy_above_hull_meV_per_atom": 55, "cohesive_energy_eV_per_atom": 5.85, "band_gap_eV": 4.55, "gap_is_direct": false, "least_direct_gap_eV": 4.6, "density_g_per_cm3": 3.63, "volume_Å3_per_atom": 15.65, "magnetic_order": "none", "dimensions_of_bonding": 3, "is_polar": false, "nearest_neighbours_Å": {"B–O": 1.37, "Ga–O": 1.74, "Ba–O": 2.7}, "neighbours": {"Ba": "6 O at 2.70 Å [BaO₆ trigonal prism; 6 more O at 3.43 Å]", "Ga": "4 O (1 at 1.74 and 3 at 1.85 Å) [GaO₄ tetrahedron, angles 102 to 116°]", "B": "3 O at 1.37 Å", "O1": "2 Ga at 1.74 Å (180° apart)", "O2": "1 B at 1.37 Å, 1 Ga at 1.85 Å (B–O–Ga 136°) and 1 Ba at 2.70 Å"}, "shortest_distances_of_other_pairs_Å": {"Ga–Ga": 3.49, "Ba–Ga": 3.86}, "lowest_mixture_of_other_formulas": [{"formula": "Ba8Ga10O5(BO3)12", "space_group": "P-1", "share_of_atoms": 0.592, "formation_energy_eV_per_atom": -2.648, "structure_is_by_analogy": true}, {"formula": "Ga2O3", "space_group": "C2/m", "share_of_atoms": 0.208, "formation_energy_eV_per_atom": -2.087, "structure_is_from": "the Materials Project"}, {"formula": "BaB4O7", "space_group": "Pnma", "share_of_atoms": 0.2, "formation_energy_eV_per_atom": -2.807, "structure_is_from": "the Materials Project"}], "energy_above_that_mixture_meV_per_atom": 48}, "measured": ["Measured on BaGa2B2O7 (Cmcm): volume 12.36 Å³/atom (diffraction)."], "notes_on_the_results": {"notes": ["Through its 6 O, Ba shares corners with 6 Ga and 6 B. Through its 4 O, Ga shares corners with 3 Ba, 1 Ga (Ga–O–Ga 180°) and 3 B. Through its 3 O, B shares corners with 3 Ba and 3 Ga.", "The crystal lies 55 meV per atom above another structure of this formula, a measured one (COD 6000028) in space group Cmcm. That structure has a formation energy of −2.570 eV per atom and 12.4 Å³ per atom, and is listed with 24 atoms in its primitive cell. On its own mesh of k-points, that structure's gap is 4.9 eV in r²SCAN.", "No moments survive from a start with parallel spins.", "The band gap is indirect, from the zone-boundary point k = (0.5, 0, 0.5) to Γ. The least direct gap lies at Γ. Here k is in the reciprocal axes of the conventional cell."]}, "run_times": {"relaxation_and_ground_state": ["The learned potential PET-MAD, first guess at the structure, which DFT may not use (12 atoms): 16 s on 4 vCPUs (AMD EPYC).", "r²SCAN single point, 2 runs (12 atoms): 11 s (49 k-points, spin-polarised) and 17 s (242 k-points) on 4 vCPUs (AMD EPYC).", "r²SCAN relaxation (12 atoms, 49 k-points, 6 steps): 12 s on 4 vCPUs (AMD EPYC).", "r²SCAN single point with band energies, 2 runs (12 atoms, 49 k-points): 10 s (bands at 8 k-points) and 13 s (bands at 36 k-points) on 4 vCPUs (AMD EPYC).", "Together these used 5.3 vCPU-minutes."]}}